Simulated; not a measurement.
{"formula": "YSi2", "space_group": "P6/mmm", "property": "plasma frequency and Fermi velocity", "method": {"name": "r²SCAN", "program": "The DFT code and BoltzTraP2 26.3.1", "known_error": "In our tests on 28 metals, its plasma frequencies missed the measured ones by 13% in the median and were mostly too high, most of all in the magnets Fe and FeSn, at 1.7 and 2.6 times the measured."}, "notes": ["BoltzTraP2 interpolated the bands from 270 irreducible k-points. The sums over the Fermi surface are at 300 K, without spin–orbit coupling. The plasma frequency is Drude's, unscreened. All electrons are taken to have one mean free path λ, which isn't calculated. Correlations that make electrons heavier are left out.", "The remaining notes are on the crystal's structure and ground state.", "A real form can lie above another if it is made at high pressure or temperature. DFT can also misrank two forms, as r²SCAN puts rutile above anatase, and hcp Co above bcc."], "structure": {"cell": {"a": 4.066, "c": 4.002}, "sites": [["Y", "1a", 0, 0, 0], ["Si", "2d", "1/3", "2/3", 0.5]], "relaxed_in": "r²SCAN", "starting_structure": "a calculated one from the Materials Project"}, "values": {"plasma_frequency_eV": 7.12, "rms_fermi_velocity_1e5_m_per_s": 7.79, "resistivity_times_mean_free_path_1e-16_ohm_m2": 8.12, "lowest_plasma_frequency_eV": 5.37, "highest_plasma_frequency_eV": 7.85, "resistivity_times_mean_free_path_along_best_axis_1e-16_ohm_m2": 6.89, "resistivity_times_mean_free_path_along_worst_axis_1e-16_ohm_m2": 12.7}, "ground_state": {"method": "r²SCAN", "program": "dft", "energy_above_hull_meV_per_atom": 96, "magnetic_order": "none"}, "notes_on_the_results": {"notes": ["The plasma frequency is 7.85 eV in the ab plane and 5.37 along c, with a root mean square of 7.12.", "The resistivity times λ is 6.89 × 10⁻¹⁶ Ω m² in the ab plane and 12.7 along c, with a harmonic mean of 8.12.", "The remaining notes are on the crystal's structure and ground state.", "Another structure of this formula, one from the Materials Project in space group I4_1/amd, lies 17 meV per atom below the crystal."]}, "run_times": {"this_property": ["r²SCAN single point with band energies, 3 runs (3 atoms, 10×10×10 k-mesh): from 2 s (bands at 270 k-points) to 5 s (bands at 133 k-points) on 4 vCPUs (AMD EPYC), summing to 9 s.", "BoltzTraP2, band interpolation and Boltzmann transport, 2 runs (3 atoms, 3 bands): 7 s (133 irreducible k-points) and 8 s (270 irreducible k-points) on 4 vCPUs (AMD EPYC).", "Together these used 96 vCPU-seconds."]}}